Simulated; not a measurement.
{"formula": "K6CoSe4", "space_group": "P6_3mc", "property": "effective masses", "method": {"name": "r²SCAN+rVV10 without spin–orbit coupling or phonons, as the bare bands' conductivity masses, averaged over each edge's carriers at 300 K", "program": "The DFT code and BoltzTraP2 26.3.1", "known_error": "We have no test on magnets or on bands as narrow as its electrons' and holes', whose masses depend strongly on the functional, and whose real carriers often hop as small polarons."}, "notes": ["A carrier's mass is the harmonic mean over directions.", "The distance to the next band is the least at one k-point, among the states within 0.1 eV of the edge.", "The moments are held in their order, which a real crystal may have lost at 300 K. Another order, even of nearly the same energy, can halve or double a heavy mass.", "Values are capped at 50 mₑ. A heavier mass is only rough, and the interpolation's noise can make it far too light.", "The remaining notes are on the crystal's structure and ground state.", "Without a U, the gap in r²SCAN+rVV10 of a compound with moments on an open d shell can be several times too narrow.", "r²SCAN+rVV10 can choose the wrong magnetic order, or give one to a crystal that really has none."], "caution": "Some of these results are doubtful; see the notes after them.", "values": {"electron_mass_mₑ": 3.3, "electron_masses_by_direction_mₑ": {"in the ab plane": 5.2, "along c": 1.9}, "electron_density_of_states_mass_mₑ": 2.1, "effective_density_of_conduction_states_at_300_K_per_cm3": 7.4e+19, "conduction_bottom_at": "Γ", "distance_to_the_next_conduction_band_of_its_spin_eV": 0.17, "hole_mass_mₑ": 22, "hole_masses_by_direction_mₑ": {"in the ab plane": "over 50", "along c": 9.0}, "hole_density_of_states_mass_mₑ": 15, "effective_density_of_valence_states_at_300_K_per_cm3": 1.5e+21, "valence_top_at": "M", "distance_to_the_next_valence_band_of_its_spin_eV": 0.0}, "structure": {"cell": {"a": 10.106, "c": 7.803}, "sites": [["K", "6c", 0.147, 0.853, 0], ["K", "6c", 0.4736, 0.5264, 0.3174], ["Co", "2b", "1/3", "2/3", 0.7021], ["Se", "2b", "1/3", "2/3", 0.0201], ["Se", "6c", 0.198, 0.802, 0.6028]], "relaxed_in": "r²SCAN+rVV10", "starting_structure": "a calculated one from the Materials Project"}, "ground_state": {"method": "r²SCAN+rVV10", "program": "dft", "energy_above_hull_meV_per_atom": 0, "magnetic_order": "antiferromagnetic"}, "notes_on_the_results": {"notes": ["The valence band comes within 0.02 eV of its top at Γ too.", "Holes, whose edge lies at M: 85 mₑ in the ab plane and 9.00 along c, with a harmonic mean of 22.3. Their band comes within 0.02 eV of that edge at Γ, where the gap counts as direct. Their density-of-states mass, with all bands and valleys, is 15.4 mₑ. At the edge's own wavevector, the next band of its spin lies 0.04 eV lower. Among the states within 0.1 eV of the edge, that vertical distance falls to zero.", "HSE06 puts the valence top at K, so the holes' masses may differ from these."]}, "run_times": {"this_property": ["r²SCAN+rVV10 single point with band energies, 5 runs (22 atoms, 80 k-points, spin-polarised): from 35 s (bands at 4 k-points) to 5.2 min (bands at 320 k-points) on 16 vCPUs (AMD EPYC), summing to 14 min.", "BoltzTraP2, band interpolation and Boltzmann transport (22 atoms, 18 bands, 56 irreducible k-points): 4 s on 4 vCPUs (Intel Xeon).", "Together these used 3.6 vCPU-hours."]}}